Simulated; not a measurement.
{"step": "SiH2Br* → SiH2* + Br*", "face": "tetragonal MoSi₂(112)", "about": "Part of a network of reactions for the thermal atomic layer deposition of MoSi2 on itself. The slab was cut from the crystal at rev-vdW-DF2's lattice (a = 3.215, c = 7.867 Å), and is 8.3 Å thick, with its lowest 57% of atoms held and Si outermost. In rev-vdW-DF2 it had the lowest surface energy of 19 endings of 9 low-index faces that aren't polar, each in its smallest cell, at chemical potentials midway between those of the film's equilibria with its two neighbouring solids. In rev-vdW-DF2's tests of this slab with Cl, CO and an adatom, a finer k-mesh than the energies' moved an energy of adsorption by up to 0.02 eV (1.8%), a wider cell (where the site was the same) by 0.03 eV (2.3%), and more held layers by 0.09 eV (7.4%), where the percentages are of those energies' mean size. Its outer atoms shift off their symmetric places, in patterns that lie within 0.02 eV a cell of one another. The film is taken to be this form of the crystal, though it may grow in another, or be amorphous.", "method": "Plane-wave PAW DFT in our DFT code. rev-vdW-DF2 made the structures and vibrations, from starts that learned potentials proposed, and r²SCAN+rVV10, optB88-vdW and RPBE are single points on those structures. optB88-vdW is close kin to rev-vdW-DF2, so their agreement shows little, and RPBE has no dispersion, so it binds large fragments too weakly. A star marks what is adsorbed. Each fragment is alone in its cell on a clean face, where a film that grows is crowded and rough. Energies are electronic, with no zero-point energy unless they say so. The slab is Mo24Si60, with its lowest 48 atoms held, in a cell of 1.24 nm² by 25 Å, with a dipole correction. Its k-mesh is 2×2 shifted for structures and 3×3 for energies, which are extrapolated from a Gaussian smearing of 0.2 eV. Each energy had a search for lower electronic states. rev-vdW-DF2's also tested for a magnet, and the other methods have spin only where it found one. Wavenumbers are with the slab held still, so by the reduced mass the stretch of a bond to one of its atoms is too low, by up to about half where that atom is much the lighter. Reactants and products are each at their lowest found, and apart, from runs that aren't among those timed here. Atoms count as bonded within 1.22 times the sum of their covalent radii plus 0.1 Å, and hollows of different stacking aren't told apart.", "search": "The learned potential PET-MAD began 18 scans and 40 guesses with the bonds half made, and refined the lowest, which it also tried at 24 other places. Another learned potential climbed from 32 copies of the lowest tops. DFT tried 3 of the lowest paths, and a lower one may exist. Moves between sites and conformers are taken to be faster than the step. One calculator jumped between all these structures, which is the likely cause of any warning on its trajectory's energy.", "known_errors": ["Against 15 barriers of small molecules on Ru, Rh, Ir and NiAl, derived from measurements (three are those of functionals that match molecular beams, one of them RPBE), the mean absolute error was 0.41 eV (46% of the mean size) in rev-vdW-DF2, 0.50 (55%) in r²SCAN+rVV10, 0.35 (39%) in optB88-vdW and 0.16 (18%) in RPBE. On average rev-vdW-DF2 put the 7 from the gas 0.56 eV (77%) too low, the 5 splittings on the surface 0.29 eV (31%) too low and the 3 recombinations 0.28 eV (22%) too high. In rev-vdW-DF2, 29 differences between them of over 0.2 eV (0.87 on average) were 58% off, and 86% had the right sign. So rev-vdW-DF2 missed our pass mark (0.2 eV and 25%, with differences under 50% off and 85% right in sign). RPBE met it. Trends between faces are barely tested. No measured case had a halogen, a precursor or a large ligand, or was on Mo or a silicide.", "A random 162 steps were searched again on PET-MAD alone, about three times as hard and from another seed. In rev-vdW-DF2 its top was over 0.1 eV lower (about 14% of a typical barrier) in 24, and that much higher in 11. Only 10 of the lower ones were converged saddles that lead to the products, and those were at most 0.5 eV lower.", "As a test of the program alone, VASP made r²SCAN+rVV10 single points on the same structures for 1099 steps of smaller fragments without spin. Its barriers differed from our DFT code's by a mean 0.004 eV (0.6% of their mean size), and by at most 0.03."], "outcome": "The top is a saddle that was converged on DFT's forces, with a negative curvature along its mode. DFT relaxations from its two sides gave the structures before and after it. Those could stop at 0.05 eV/Å, so either may be a shelf and no true minimum.", "top_above_the_reactants_eV": {"r²SCAN+rVV10": 0.53, "optB88-vdW": 0.5, "RPBE": 0.53}, "reaction_energy_eV": {"rev-vdW-DF2": -0.48, "r²SCAN+rVV10": -0.56, "optB88-vdW": -0.41, "RPBE": -0.37, "range": "0.19 eV, 42% of their mean size (0.15 eV without RPBE)", "signs": "agree"}, "rates": {"about": "By transition-state theory, at kT/h over the highest in free energy of the top and the two sides, with no tunnelling, diffusion or count of equivalent paths. Where two fragments meet, a constant is per site, and is to be multiplied by both coverages. The adsorbate's atoms vibrate harmonically on a rigid slab, with imaginary modes and those under 50 cm⁻¹ raised to that, which understates the entropy of what is loosely bound.", "°C": [200, 300, 400], "forward": {"rev-vdW-DF2_zero_point_change_to_the_top_eV": -0.02, "rev-vdW-DF2_prefactor_over_the_top_at_300_°C_per_s": "1.5e+12", "log10_rate_constant_per_s": {"rev-vdW-DF2": [7.5, 8.4, 9.0], "r²SCAN+rVV10": [6.7, 7.7, 8.4], "optB88-vdW": [7.1, 8.0, 8.6], "RPBE": [6.7, 7.7, 8.4], "range": [0.8, 0.7, 0.6], "range_without_RPBE": [0.8, 0.7, 0.6]}}, "backward": {"rev-vdW-DF2_zero_point_change_to_the_top_eV": 0.0, "rev-vdW-DF2_prefactor_over_the_top_at_300_°C_per_s": "2.1e+12", "log10_rate_constant_per_s": {"rev-vdW-DF2": [2.4, 4.1, 5.3], "r²SCAN+rVV10": [0.7, 2.7, 4.2], "optB88-vdW": [2.7, 4.3, 5.5], "RPBE": [2.8, 4.4, 5.6], "range": [2.1, 1.7, 1.4], "range_without_RPBE": [2.0, 1.6, 1.3]}}}, "in_rev-vdW-DF2": {"apart": {"SiH2Br*": "Si to 1 Si", "Br*": "Br to 1 Si", "SiH2*": "Si to 1 Mo and 1 Si"}, "along_the_path": {"before": {"eV_against_the_top_on_the_structures_mesh": -0.47, "parting_Si1–Br4_Å": 2.26, "bonded": "Si to 1 Si"}, "top": {"eV_against_the_top_on_the_structures_mesh": 0.0, "parting_Si1–Br4_Å": 2.58, "bonded": "Si to 2 Si; Br to 1 Si"}, "after": {"eV_against_the_top_on_the_structures_mesh": -0.72, "parting_Si1–Br4_Å": 3.73, "bonded": "Si to 2 Si; Br to 1 Si"}}, "at_the_top": {"bonds_to_the_slab_Å": {"Si1–Si(s)": [2.34, 2.88], "Br4–Si(s)": [2.52]}, "own_bonds_Å": {"Si1–H2": 1.5, "Si1–H3": 1.5, "Si1–Br4": 2.58}, "bader_charge_e": -0.29, "bader_charges_e": {"Si1": 1.5, "H2": -0.63, "H3": -0.63, "Br4": -0.54}, "work_function_eV": {"clean": 4.58, "with_it": 4.56}, "largest_move_of_a_slab_atom_Å": 0.19, "wavenumbers_cm-1": "42i 44 80 115 173 253 388 603 698 861 2090 2134", "structure_Å": "Si1 0.00 0.00 2.11; H2 -1.02 -0.98 2.60; H3 0.54 0.81 3.25; Br4 2.03 -1.56 2.44; Si(s) -0.15 -1.24 -0.48; Si(s) -0.69 1.15 0.18; Si(s) 2.51 -2.07 0.02"}}, "run_times": ["a search for a fragment's poses with the learned potential PET-MAD (88 atoms): 211 s on 16 vCPUs (AMD EPYC).", "a search for a step's saddles with the learned potential PET-MAD (88 atoms): 1,175 s on 16 vCPUs (AMD EPYC).", "rev-vdW-DF2 search for a saddle and its ends in our DFT code, with the learned potential PET-MAD choosing the steps, 2 runs (88 atoms): 520 to 556 s each on 16 vCPUs (AMD EPYC).", "rev-vdW-DF2 relaxation of a slab in our DFT code (84 atoms): 23 s on 16 vCPUs (AMD EPYC).", "rev-vdW-DF2 single point on a slab in our DFT code, with a search for lower electronic states, 3 runs (84 to 88 atoms): 16 to 259 s each on 16 vCPUs (AMD EPYC).", "r²SCAN+rVV10 single point on a slab in our DFT code, with a search for lower electronic states, 2 runs (84 to 88 atoms): 92 to 165 s each on 16 vCPUs (AMD EPYC).", "optB88-vdW single point on a slab in our DFT code, with a search for lower electronic states, 2 runs (84 to 88 atoms): 29 to 36 s each on 16 vCPUs (AMD EPYC).", "RPBE single point on a slab in our DFT code, with a search for lower electronic states, 2 runs (84 to 88 atoms): 41 s each on 16 vCPUs (AMD EPYC).", "searches for saddles and their ends with a learned potential, and not DFT (88 atoms): 7 s on one shared H100.", "rev-vdW-DF2 force constants of an adsorbate by finite differences in our DFT code (88 atoms): 311 s on 16 vCPUs (AMD EPYC)."]}